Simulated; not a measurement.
{"material": "P6₃/mcm Ti₅Si₃(10-10) on Cmcm CrB(010)", "family": "joints between two conductors", "design": {"substrate": "CrB", "film": "Ti5Si3", "fit": 1}, "method": "One abrupt interface between two stoichiometric slabs in vacuum, at 0 K, with the film strained to the substrate. Indices are on the axes of each space group's standard setting. Each crystal was relaxed beforehand in r²SCAN+rVV10 in VASP. The learned potential PET-MAD ranked its faces and endings, and with D3 chose the arrangement, and but for magnetic metals and some other magnets set the film's thinning and inner displacements and each slab's far face, which DFT holds as they are. r²SCAN+rVV10 in our DFT code (PAW, 480 eV, dipole correction) relaxed up to 6 Å on each side of the interface, and the same atoms of each slab alone, for up to three pairs of endings. The values are those of the pair with the highest work of separation less the cost of its two cuts, which is the potential's less what the bare slabs gain in DFT.", "check_against_measurements": {"summary": "The works were compared with published values for 30 pairs. The 6 pairs of solid elements, whose values rest on estimated surface energies, were 0.27 J/m² off (root mean square), but the 24 of a metal on a carbide, nitride or boride, mostly measured as liquid drops and then raised by 28% (the median by which the solid metals' calculated surface energies exceed their liquids' measured surface tensions), were 1.3 J/m² too high on average, and their differences hardly beat predicting none (1.15 against 1.26 J/m²). The work functions of 41 faces, nearly all of elements, were 0.31 eV off, and 0.11 eV too low on average. Works between other compounds, and the distance, are unchecked. About a fifth of the library was added after this comparison: most of its magnets, ordered alloys and semimetals, every crystal of over 24 atoms, and those with Pr, Nd or a noble gas.", "properties": {"work of separation": {"bar": "missed, with an error in a change of 1.18 J/m², against a bar of 0.45 and 1.44 for predicting no change", "least_change_taken_as_resolved": "1.45 J/m²"}, "contact potential": {"bar": "missed, with an error in a change of 0.41 eV, against a bar of 0.30 and 0.82 for predicting no change", "least_change_taken_as_resolved": "0.45 eV"}}}, "warnings": ["Nothing tests how far the two crystals would react in time, or whether this interface could be grown. Other faces, endings or oxygen contents can give very different values."], "substrate": {"formula": "CrB", "space_group": "Cmcm", "lattice_lengths_A": [2.905, 7.79, 2.899], "face": "(010)", "cells_in_the_ending": 1, "outer_planes_before_relaxing": "Cr, B at 0.6 Å, B at 1.6 Å, Cr at 2.3 Å", "on_the_relaxed_bare_face": "each element's outermost atom lies at a depth of 0.0 Å for Cr and 0.4 Å for B", "bare_work_function_eV": 4.26}, "film": {"formula": "Ti5Si3", "space_group": "P6_3/mcm", "lattice_lengths_A": [7.44, 7.44, 5.104], "face": "(10-10)", "cells_in_the_ending": 1, "outer_planes_before_relaxing": "Ti₂, Ti₂ at 0.5 Å, Si₂ at 0.9 Å, Si₂ at 2.3 Å", "on_the_relaxed_bare_face": "each element's outermost atom lies at a depth of 0.0 Å for Ti and 0.5 Å for Si", "note": "The lattice lengths are the unstrained crystal's, and the bare levels the strained film's.", "bare_work_function_eV": 3.65}, "fit": "2 cells of Ti₅Si₃(10-10) on 9 of CrB(010), with [1-21-3] along [100], in 75.8 Å² and 172 atoms; the film is strained by +3.6% and −3.7% in the plane and +0.6% along its normal", "values": {"work_of_separation_J_per_m2": 5.32, "shortest_distance_across_A": 2.36, "contact_potential_eV": -0.61}, "standard_errors": {}, "definitions": {"work_of_separation_J_per_m2": "The energy to part the interface into two relaxed slabs, with the film still strained.", "shortest_distance_across_A": "The shortest distance between an atom of the substrate and one of the film.", "contact_potential_eV": "The film's work function less the substrate's, on the bare faces that join."}, "search": ["the learned potential PET-MAD, with D3's dispersion, relaxed 48 placings of 6 pairs of endings, and has a work of separation of 5.56 J/m² for this one", "CrB ends, before relaxing and in one cell of its face, in Cr, B at 0.6 Å, B at 1.6 Å, Cr at 2.3 Å", "Ti₅Si₃ ends, before relaxing and in one cell of its face, in Ti₂, Ti₂ at 0.5 Å, Si₂ at 0.9 Å, Si₂ at 2.3 Å"], "other_endings": ["in the same DFT with Ti₅Si₃ ending in Ti₂Si₂, Ti₂ at 1.6 Å, Ti₂ at 2.1 Å, Si₂ at 2.5 Å, which ranks 0.49 J/m² behind: contact potential −0.22 eV and work of separation 4.85 J/m², with a bare work function of 4.03 eV for Ti₅Si₃ and Si–B nearest across (its joined cell's furthest atom, of Ti, moved 0.68 Å)", "in the same DFT with Ti₅Si₃ ending in Si₂, Ti₂ at 0.4 Å, Ti₂ at 0.9 Å, Ti₂Si₂ at 2.5 Å, which ranks 0.78 J/m² behind: contact potential +0.42 eV and work of separation 4.56 J/m², with a bare work function of 4.67 eV for Ti₅Si₃ and Si–B nearest across (its joined cell's furthest atom, of Si, moved 0.72 Å)"], "bonding": "shortest distance across 2.36 Å (Ti–B, the film's atom first); contacts within 1.17 times their covalent radii and 0.7 Å of both atoms' shortest: Ti–B 7.9 per nm² at 2.36–2.52 Å, Ti–Cr 31.7 per nm² at 2.44–3.14 Å, Si–Cr 7.9 per nm² at 2.56–2.75 Å", "structure": {"cell_A": [[0.0, 8.714, 0.0], [-8.696, -2.905, 0.0], [0.0, 0.0, 35.84]], "symbols": "Cr B B Cr Cr B B Cr Cr B B Cr Cr B B Cr Cr B B Cr Cr B B Cr Cr B B Cr Cr B B Cr Cr B B Cr Cr B B Cr Cr B B Cr Cr B B Cr Cr B B Cr Cr B B Cr Cr B B Cr Cr B B Cr Cr B B Cr Cr B B Cr Cr B B Cr Cr B B Cr Cr B B Cr Cr B B Cr Cr B B Cr Cr B B Cr Cr B B Cr Cr B B Cr Cr B B Cr Ti Ti Si Si Ti Ti Ti Ti Si Si Si Si Ti Ti Ti Ti Ti Ti Si Si Ti Ti Ti Ti Si Si Si Si Ti Ti Ti Ti Ti Ti Si Si Ti Ti Ti Ti Si Si Si Si Ti Ti Ti Ti Ti Ti Si Si Ti Ti Ti Ti Si Si Si Si Ti Ti Ti Ti", "substrate_atoms": 108, "positions_from_the_learned_potential_A": [[-3.62, 2.9, 6.5], [-5.07, 1.45, 6.93], [-3.62, 1.45, 8.02], [-5.07, 0.0, 8.67], [-3.62, 1.45, 10.27], [-5.07, -0.0, 10.89], [-3.62, -0.0, 11.91], [-5.06, 1.45, 12.52], [-3.59, 2.9, 14.16], [-5.06, 1.45, 14.74], [-3.64, 1.43, 15.86], [-5.16, 0.04, 16.35], [-3.62, 5.81, 6.5], [-5.07, 4.35, 6.93], [-3.62, 4.36, 8.02], [-5.07, 2.91, 8.67], [-3.62, 4.36, 10.27], [-5.07, 2.9, 10.89], [-3.62, 2.9, 11.91], [-5.06, 4.36, 12.52], [-3.61, 5.82, 14.17], [-5.06, 4.36, 14.73], [-3.62, 4.36, 15.82], [-5.07, 2.91, 16.3], [-3.62, -0.0, 6.5], [-5.07, -1.45, 6.93], [-3.62, 7.26, 8.02], [-5.07, 5.81, 8.67], [-3.62, 7.26, 10.27], [-5.07, 5.81, 10.89], [-3.62, 5.81, 11.91], [-5.06, -1.45, 12.52], [-3.61, -0.0, 14.17], [-5.07, -1.45, 14.76], [-3.66, 7.27, 15.85], [-5.14, 5.76, 16.33], [-0.73, 2.9, 6.5], [-2.17, 1.45, 6.93], [-0.72, 1.45, 8.02], [-2.17, 0.0, 8.67], [-0.72, 1.45, 10.27], [-2.17, -0.0, 10.89], [-0.72, 0.0, 11.91], [-2.17, 1.45, 12.54], [-0.74, 2.9, 14.17], [-2.17, 1.44, 14.86], [-0.68, 1.44, 15.85], [-2.17, 0.0, 16.51], [-0.73, 5.81, 6.5], [-2.17, 4.35, 6.93], [-0.72, 4.36, 8.02], [-2.17, 2.91, 8.67], [-0.72, 4.36, 10.27], [-2.17, 2.9, 10.89], [-0.72, 2.9, 11.91], [-2.17, 4.36, 12.54], [-0.75, 5.82, 14.16], [-2.17, 4.36, 14.85], [-0.72, 4.35, 15.82], [-2.16, 2.88, 16.52], [-0.73, -0.0, 6.5], [-2.17, 7.26, 6.93], [-0.72, 7.26, 8.02], [-2.17, 5.81, 8.67], [-0.72, 7.26, 10.27], [-2.17, 5.81, 10.89], [-0.72, 5.81, 11.91], [-2.17, 7.26, 12.54], [-0.73, 0.0, 14.17], [-2.18, 7.27, 14.86], [-0.71, 7.28, 15.86], [-2.18, 5.84, 16.52], [-6.52, -0.0, 6.5], [-7.97, -1.45, 6.93], [-6.52, -1.45, 8.02], [-7.97, 5.81, 8.67], [-6.52, -1.45, 10.27], [-7.97, 5.81, 10.89], [-6.52, 5.81, 11.91], [-7.98, -1.45, 12.52], [-6.52, 0.0, 14.08], [-7.97, -1.45, 14.76], [-6.52, -1.45, 15.72], [-7.88, 5.77, 16.35], [-6.52, 2.9, 6.5], [-7.97, 1.45, 6.93], [-6.52, 1.45, 8.02], [-7.97, 0.0, 8.67], [-6.52, 1.45, 10.27], [-7.97, -0.0, 10.89], [-6.52, -0.0, 11.91], [-7.98, 1.45, 12.52], [-6.52, 2.9, 14.07], [-7.98, 1.45, 14.73], [-6.52, 1.5, 15.71], [-7.9, 0.05, 16.34], [-6.52, 5.81, 6.5], [-7.97, 4.35, 6.93], [-6.52, 4.36, 8.02], [-7.97, 2.91, 8.67], [-6.52, 4.36, 10.27], [-7.97, 2.9, 10.89], [-6.52, 2.9, 11.91], [-7.98, 4.36, 12.52], [-6.52, 5.81, 14.08], [-7.98, 4.36, 14.74], [-6.52, 4.31, 15.71], [-7.98, 2.9, 16.3], [-2.18, 6.56, 29.2], [-2.17, 2.15, 29.2], [-0.54, -0.16, 29.34], [-3.8, 0.15, 29.33], [-8.16, -1.48, 27.71], [-4.87, -1.44, 27.71], [-4.35, 1.45, 27.14], [-2.17, -0.0, 27.2], [-1.93, 2.51, 26.76], [-2.41, 6.2, 26.76], [-0.23, 0.4, 25.38], [-4.12, -0.41, 25.38], [-2.17, 4.35, 24.96], [-8.7, -0.0, 24.99], [-2.67, 1.44, 24.48], [-1.67, 7.26, 24.48], [-8.62, -2.3, 22.89], [-4.42, -0.62, 22.89], [-2.9, 5.73, 22.89], [-1.44, 2.98, 22.88], [-1.68, 7.28, 21.35], [-2.66, 1.43, 21.35], [-6.52, -1.46, 20.66], [-4.34, 5.81, 20.68], [-4.24, -0.3, 20.41], [-0.1, 0.29, 20.41], [-2.29, 6.1, 19.04], [-2.06, 2.61, 19.04], [-4.2, 1.44, 18.28], [-2.17, 0.0, 18.97], [-4.44, -1.47, 18.15], [-8.6, -1.44, 18.15], [-6.53, 0.75, 29.2], [-6.52, 5.05, 29.2], [-4.89, 2.75, 29.34], [-8.15, 3.06, 29.33], [-3.82, 4.33, 27.71], [-0.53, 4.37, 27.71], [-8.69, 4.35, 27.14], [-6.52, 2.9, 27.2], [-6.28, 5.41, 26.76], [-6.76, 0.39, 26.76], [-4.58, 3.3, 25.38], [-8.46, 2.5, 25.38], [-6.52, -1.46, 24.96], [-4.35, 5.81, 24.99], [-7.02, 4.35, 24.48], [-6.02, 1.45, 24.48], [-4.35, 3.51, 22.85], [-8.69, 2.29, 22.85], [-7.18, -0.08, 22.83], [-5.86, 5.89, 22.83], [-6.13, 1.44, 21.08], [-6.91, 4.36, 21.08], [-2.17, 4.36, 20.86], [-0.01, 2.9, 20.68], [-8.51, 2.59, 20.32], [-4.53, 3.21, 20.32], [-6.62, 0.24, 18.61], [-6.42, 5.56, 18.61], [-0.15, 7.27, 18.28], [-6.52, 2.89, 18.46], [-0.52, 4.36, 18.13], [-3.82, 4.35, 18.14]], "relaxed_positions_A": [[-3.62, 2.9, 6.5], [-5.07, 1.45, 6.93], [-3.62, 1.45, 8.02], [-5.07, 0.0, 8.67], [-3.62, 1.45, 10.27], [-5.07, 0.0, 10.89], [-3.62, 0.0, 11.91], [-5.07, 1.45, 12.53], [-3.59, 2.9, 14.18], [-5.07, 1.44, 14.77], [-3.63, 1.44, 15.87], [-5.14, 0.03, 16.36], [-3.62, 5.81, 6.5], [-5.07, 4.35, 6.93], [-3.62, 4.36, 8.02], [-5.07, 2.91, 8.67], [-3.62, 4.36, 10.27], [-5.07, 2.9, 10.89], [-3.62, 2.9, 11.91], [-5.07, 4.36, 12.53], [-3.6, 5.81, 14.18], [-5.07, 4.36, 14.77], [-3.62, 4.36, 15.85], [-5.08, 2.9, 16.33], [-3.62, -0.0, 6.5], [-5.07, -1.45, 6.93], [-3.62, 7.26, 8.02], [-5.07, 5.81, 8.67], [-3.62, 7.26, 10.27], [-5.07, 5.81, 10.89], [-3.62, 5.81, 11.91], [-5.07, -1.45, 12.54], [-3.6, -0.0, 14.17], [-5.07, -1.45, 14.79], [-3.65, 7.27, 15.87], [-5.13, 5.77, 16.35], [-0.73, 2.9, 6.5], [-2.17, 1.45, 6.93], [-0.72, 1.45, 8.02], [-2.17, 0.0, 8.67], [-0.72, 1.45, 10.27], [-2.17, 0.0, 10.89], [-0.72, 0.0, 11.91], [-2.17, 1.45, 12.56], [-0.75, 2.9, 14.18], [-2.17, 1.44, 14.88], [-0.69, 1.44, 15.87], [-2.17, -0.0, 16.52], [-0.73, 5.81, 6.5], [-2.17, 4.35, 6.93], [-0.72, 4.36, 8.02], [-2.17, 2.91, 8.67], [-0.72, 4.36, 10.27], [-2.17, 2.9, 10.89], [-0.72, 2.9, 11.91], [-2.17, 4.36, 12.56], [-0.75, 5.82, 14.18], [-2.17, 4.36, 14.88], [-0.73, 4.36, 15.85], [-2.17, 2.88, 16.55], [-0.73, -0.0, 6.5], [-2.17, 7.26, 6.93], [-0.72, 7.26, 8.02], [-2.17, 5.81, 8.67], [-0.72, 7.26, 10.27], [-2.17, 5.81, 10.89], [-0.72, 5.81, 11.91], [-2.17, 7.26, 12.56], [-0.74, 0.0, 14.17], [-2.18, 7.27, 14.88], [-0.72, 7.28, 15.87], [-2.18, 5.83, 16.55], [-6.52, -0.0, 6.5], [-7.97, -1.45, 6.93], [-6.52, -1.45, 8.02], [-7.97, 5.81, 8.67], [-6.52, -1.45, 10.27], [-7.97, 5.81, 10.89], [-6.52, 5.81, 11.91], [-7.98, -1.45, 12.54], [-6.52, -0.0, 14.12], [-7.97, -1.45, 14.79], [-6.52, -1.45, 15.78], [-7.9, 5.78, 16.36], [-6.52, 2.9, 6.5], [-7.97, 1.45, 6.93], [-6.52, 1.45, 8.02], [-7.97, 0.0, 8.67], [-6.52, 1.45, 10.27], [-7.97, 0.0, 10.89], [-6.52, 0.0, 11.91], [-7.98, 1.45, 12.53], [-6.52, 2.9, 14.1], [-7.98, 1.45, 14.77], [-6.52, 1.49, 15.76], [-7.91, 0.04, 16.35], [-6.52, 5.81, 6.5], [-7.97, 4.35, 6.93], [-6.52, 4.36, 8.02], [-7.97, 2.91, 8.67], [-6.52, 4.36, 10.27], [-7.97, 2.9, 10.89], [-6.52, 2.9, 11.91], [-7.98, 4.36, 12.53], [-6.52, 5.81, 14.12], [-7.98, 4.36, 14.77], [-6.52, 4.32, 15.76], [-7.96, 2.91, 16.33], [-2.18, 6.56, 29.27], [-2.17, 2.15, 29.27], [-0.54, -0.16, 29.41], [-3.8, 0.15, 29.41], [-8.16, -1.47, 27.78], [-4.88, -1.44, 27.78], [-4.35, 1.45, 27.22], [-2.17, -0.0, 27.28], [-1.93, 2.51, 26.84], [-2.41, 6.2, 26.83], [-0.23, 0.4, 25.46], [-4.12, -0.41, 25.46], [-2.17, 4.35, 25.04], [-8.7, -0.0, 25.07], [-2.67, 1.45, 24.55], [-1.67, 7.27, 24.55], [-8.63, -2.28, 22.94], [-4.41, -0.63, 22.94], [-2.9, 5.74, 22.94], [-1.44, 2.97, 22.94], [-1.67, 7.29, 21.4], [-2.68, 1.42, 21.4], [-6.52, -1.45, 20.68], [-4.34, 5.8, 20.72], [-4.24, -0.31, 20.45], [-0.11, 0.3, 20.45], [-2.27, 6.12, 19.09], [-2.07, 2.59, 19.09], [-4.22, 1.43, 18.31], [-2.17, -0.0, 18.98], [-4.46, -1.48, 18.19], [-8.58, -1.43, 18.19], [-6.53, 0.75, 29.27], [-6.52, 5.06, 29.27], [-4.89, 2.75, 29.41], [-8.15, 3.06, 29.41], [-3.82, 4.34, 27.78], [-0.53, 4.37, 27.78], [-8.69, 4.35, 27.22], [-6.52, 2.9, 27.28], [-6.28, 5.41, 26.84], [-6.76, 0.39, 26.83], [-4.58, 3.31, 25.46], [-8.47, 2.5, 25.46], [-6.52, -1.46, 25.04], [-4.35, 5.81, 25.07], [-7.02, 4.35, 24.55], [-6.02, 1.46, 24.55], [-4.35, 3.52, 22.91], [-8.69, 2.28, 22.91], [-7.18, -0.07, 22.88], [-5.86, 5.88, 22.88], [-6.15, 1.44, 21.1], [-6.89, 4.37, 21.1], [-2.17, 4.36, 20.91], [-0.01, 2.91, 20.72], [-8.53, 2.6, 20.37], [-4.51, 3.2, 20.37], [-6.65, 0.26, 18.65], [-6.39, 5.55, 18.64], [-0.12, 7.28, 18.31], [-6.52, 2.9, 18.46], [-0.56, 4.36, 18.2], [-3.79, 4.35, 18.2]], "largest_force_eV_per_A": 0.03}, "run_times": ["structure search with the learned potential PET-MAD and D3 (172 atoms): 425 s on 16 vCPUs (AMD EPYC).", "r²SCAN+rVV10 relaxation of a slab in our DFT code, 7 runs (64 to 172 atoms): 56 to 367 s each on 16 vCPUs (AMD EPYC).", "r²SCAN+rVV10 single point of a slab in our DFT code, 7 runs (64 to 172 atoms): 50 to 347 s each on 16 vCPUs (AMD EPYC, Intel Xeon)."]}